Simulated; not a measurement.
{"formula": "ScNi4In", "space_group": "F-43m", "property": "relaxed structure and formation energy", "method": {"name": "r²SCAN", "program": "dft", "known_error": "On alloys and other crystals with few anions or none in our tests, it missed measured formation enthalpies by 0.05 eV per atom and volumes by 1.5% on average. Its competing phases and elements may have used any of our builds. Put on one zero, their energies agreed within 0.13 meV per atom in nine of ten, but about one magnetic run in fifty ended in another state."}, "notes": ["A learned potential took the relaxation's first steps, and DFT finished it. No distortion of lower symmetry was looked for, except any that an order of spins or orbitals brings, so the crystal may be unstable against one.", "The hull is built from a list of measured and predicted phases of these elements, in the same method. Most of those were relaxed by a learned potential and then loosely by DFT, which in a few left the potential's cell as it was.", "In our tests the cohesive energies of 22 transition metals missed by 0.4 eV per atom on average, and a compound carries its elements' errors in proportion.", "The states at the Fermi level are averaged over about 0.1 eV.", "The formation energy is relative to hcp Sc (ferromagnetic in r²SCAN, unlike the real metal; the moments lower that metal by about 40 meV per Sc atom), ferromagnetic fcc Ni and tetragonal In.", "Our list of phases has no other structure of this formula, so none was compared.", "The relaxed crystal is itself among the listed phases, one from the Materials Project."], "structure": {"cell": {"a": 6.834}, "sites": [["Sc", "4a", 0, 0, 0], ["Ni", "16e", 0.6246, 0.6246, 0.6246], ["In", "4c", 0.25, 0.25, 0.25]], "relaxed_in": "r²SCAN", "before_relaxation": {"source": "a calculated one from the Materials Project", "space_group": "F-43m", "cell": {"a": 6.835}, "sites": [["Sc", "4a", 0, 0, 0], ["Ni", "16e", 0.6246, 0.6246, 0.6246], ["In", "4c", 0.25, 0.25, 0.25]]}}, "values": {"formation_energy_eV_per_atom": -0.4, "energy_above_hull_meV_per_atom": 0, "cohesive_energy_eV_per_atom": 4.57, "band_gap_eV": 0.0, "states_at_fermi_level_per_eV_per_atom": 0.74, "unenhanced_sommerfeld_coefficient_mJ_per_K2_per_mol_of_atoms": 1.74, "density_g_per_cm3": 8.21, "volume_Å3_per_atom": 13.3, "magnetic_order": "none", "dimensions_of_bonding": 3, "is_polar": false, "nearest_neighbours_Å": {"Ni–Ni": 2.41, "Ni–In": 2.83, "Sc–Ni": 2.83}, "neighbours": {"Sc": "12 Ni at 2.83 Å and 4 In at 2.96 Å", "Ni": "6 Ni (3 at 2.41 and 3 at 2.42 Å), 3 In at 2.83 Å and 3 Sc at 2.83 Å [icosahedron]", "In": "12 Ni at 2.83 Å and 4 Sc at 2.96 Å"}, "lowest_mixture_of_other_formulas": [{"formula": "Sc3Ni8In", "space_group": "R3m", "share_of_atoms": 0.4, "formation_energy_eV_per_atom": -0.445, "structure_is_from": "Alexandria"}, {"formula": "ScNi4", "space_group": "C2/m", "share_of_atoms": 0.333, "formation_energy_eV_per_atom": -0.329, "structure_is_by_analogy": true}, {"formula": "NiIn", "space_group": "P6/mmm", "share_of_atoms": 0.267, "formation_energy_eV_per_atom": -0.222, "structure_is_from": "the Materials Project"}], "energy_above_that_mixture_meV_per_atom": -54}, "notes_on_the_results": {"notes": ["No lower state came from starting with parallel or opposed spins."]}, "run_times": {"relaxation_and_ground_state": ["r²SCAN single point, 12 runs: from 5 s (6 atoms, 432 k-points, light settings) to 36 s (12 atoms, 216 k-points, spin-polarised, light settings) on 4 vCPUs (AMD EPYC), summing to 3.1 min.", "r²SCAN relaxation (6 atoms, 8×8×8 k-mesh, 5 steps): 10 s on 4 vCPUs (AMD EPYC).", "r²SCAN single point with band energies (6 atoms, 8×8×8 k-mesh, bands at 108 k-points): 13 s on 4 vCPUs (AMD EPYC).", "Together these used 14 vCPU-minutes."]}}